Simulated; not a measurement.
{"formula": "Sc2Ru3Si4", "space_group": "C2/c", "property": "Bader charges", "method": {"name": "r²SCAN, with Bader's analysis of the density", "program": "our DFT code", "known_error": "In our tests on over 100 crystals, our DFT code's and VASP's mean charges of an element differed by 0.01 e in the median, and by about 0.3 e at most, in perchlorates, where our DFT code's match a calculation with all the electrons."}, "notes": ["Sites are numbered by element in the order of the structure's list, and are given only where an element's atoms differ by 0.05 e or more.", "A Bader charge is not an oxidation state: in a salt it's usually smaller, and in an alloy it also counts how the atoms share the space.", "Our own script averages the atoms' charges, and gives any maximum of the density on a bond between two like atoms of a non-metal or metalloid to those atoms.", "Electrons between the atoms, as in an electride, count as an atom's unless the density has a maximum there."], "values": {"mean_charges_e": {"Sc": 1.58, "Ru": -1.1, "Si": 0.03}, "charges_of_unlike_sites_e": {"Ru1": -1.35, "Ru2": -0.88, "Ru3": -1.06, "Si1": 0.1, "Si2": 0.04, "Si3": 0.18, "Si4": -0.04, "Si5": -0.08}, "mean_basin_volumes_Å3": {"Sc": 10.4, "Ru": 18.7, "Si": 13.8}}, "structure": {"cell": {"a": 19.034, "b": 5.279, "c": 13.334, "beta": 127.79}, "sites": [["Sc", "8f", 0.0728, 0.1321, 0.1447], ["Sc", "8f", 0.1647, 0.3729, 0.8612], ["Ru", "8f", 0.0189, 0.3786, 0.9137], ["Ru", "8f", 0.1223, 0.1263, 0.4319], ["Ru", "8f", 0.2393, 0.0918, 0.7172], ["Si", "4e", 0, 0.3704, 0.25], ["Si", "4e", 0, 0.8808, 0.25], ["Si", "8f", 0.1143, 0.3625, 0.6075], ["Si", "8f", 0.1723, 0.2487, 0.0676], ["Si", "8f", 0.2366, 0.1237, 0.3999]], "relaxed_in": "r²SCAN", "starting_structure": "a measured one from the Crystallography Open Database"}, "ground_state": {"method": "r²SCAN", "program": "our DFT code", "energy_above_hull_meV_per_atom": 0, "magnetic_order": "none"}, "run_times": {"this_property": ["Our DFT code, r²SCAN single point with Bader charges (36 atoms, 200 k-points): 85 s on 16 vCPUs (AMD EPYC)."]}}